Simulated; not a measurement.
{"formula": "VO(SeO4)", "space_group": "C2/c", "property": "magnetic ground state among collinear orders", "method": {"name": "r²SCAN", "program": "dft", "known_error": "On insulators without a U in our tests, it told rightly whether a magnet has a net moment or is an antiferromagnet in 124 of 135, missed measured ordered moments by 0.4 μB on average, and gave an order to 9 of 22 that really have none. Its competing phases and elements may have used any of our builds. Put on one zero, their energies agreed within 0.13 meV per atom in nine of ten, but about one magnetic run in fifty ended in another state."}, "notes": ["The moments are spins alone, and a site's is that within a sphere whose radius is about 0.4 of its atom's shortest bond.", "A label such as O1 counts that element's sites, in the structure's order."], "caution": "Some of these results are doubtful; see the notes after them.", "values": {"magnetic_order": "antiferromagnetic", "kind_of_order_is_decided_in_this_method": true, "net_moment_μB_per_formula_unit": 0.0, "site_moments_μB": {"V": [0.78, -0.78], "O1": [0.11, -0.11]}, "list_of_orders": [{"order": "the ground state's order (spins opposed in none of the V–V pairs at 3.53 Å, all at 5.29 Å and all at 5.30 Å)", "energy_meV_per_magnetic_atom": -1.5}, {"order": "spins opposed in none of the V–V pairs at 3.53 Å, half at 5.29 Å and half at 5.30 Å", "energy_meV_per_magnetic_atom": -1.4}, {"order": "parallel spins", "energy_meV_per_magnetic_atom": 0}, {"order": "spins opposed in half of the V–V pairs at 3.53 Å, half at 5.29 Å and all at 5.30 Å", "energy_meV_per_magnetic_atom": 0.7}, {"order": "spins opposed in all of the V–V pairs at 3.53 Å, all at 5.29 Å and none at 5.30 Å", "energy_meV_per_magnetic_atom": 1.2}]}, "structure": {"cell": {"a": 7.436, "b": 7.559, "c": 7.055, "beta": 118.76}, "sites": [["V", "4a", 0, 0, 0], ["Se", "4e", 0, 0.3802, 0.25], ["O", "4e", 0, 0.9546, 0.25], ["O", "8f", 0.0149, 0.2602, 0.4523], ["O", "8f", 0.1955, 0.4832, 0.8413]], "relaxed_in": "r²SCAN", "starting_structure": "a calculated one from the Alexandria database"}, "ground_state": {"method": "r²SCAN", "program": "dft", "energy_above_hull_meV_per_atom": 124}, "notes_on_the_results": {"notes": ["By their coarse meshes of k-points, the list's energies can be several meV off.", "Another structure of this formula, one built by analogy with a form of VSO₅, in space group Pnma, lies 27 meV per atom below the crystal.", "Spins are parallel out to 3.53 Å, and opposed in all of the V–V pairs at 5.29 Å and in all at 5.30 Å. The spins form alternating (010) layers, 3.8 Å apart. The pairs that O bridges at over 140° are V–O–V at 3.53 Å (158°), all parallel.", "This is the lowest state found from nine collinear starts. The list's distances and energies, per V, are from rougher runs with fewer k-points, on the structure relaxed from parallel spins. With the full k-points, and relaxed only where that promised a gain, this state lies 1.5 meV per V below parallel spins. Relaxing this order promised next to no gain, so its structure is the one to which the parallel start relaxed. The list leaves out further states, from +1.3 up.", "Without a U, the gap in r²SCAN of a compound with moments on an open d shell can be several times too narrow."]}}